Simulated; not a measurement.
{"formula": "Ag3Sb", "space_group": "Pmmn", "property": "surface energy and work function", "of": {"face": "(0 1 0)", "termination": "half a plane of AgSb, with 2 Ag at 1.50 Å beneath it as cut"}, "method": {"name": "r²SCAN on a slab", "program": "dft", "known_error": "In our r²SCAN tests, work functions were 0.2 eV too low on average and up to 0.7 (37 faces of 16 crystals), and five elements' mean surface energies within 21% of measurement; compounds' are untested."}, "notes": ["The surface stress is rough: in our test on one face of a metal, it went from 0.8 to 1.9 N/m with the mesh and the thickness.", "The cut leaves half of one plane on each side, and a face that ends in a whole plane can have very different values.", "The cut breaks 23.1 Ag–Ag (2.96 to 3.14 Å) and 23.1 Ag–Sb (2.98 to 3.14 Å) bonds per nm², for the two new faces together.", "The slab is bare and stoichiometric. A learned potential (PET-OMat) chose its cut and starting positions, from which r²SCAN relaxed it. A reconstruction may have been missed, and no other thickness was tried.", "The values leave out spin–orbit coupling."], "values": {"surface_energy_J_per_m2": 0.64, "work_function_eV": 4.58, "tensile_surface_stress_averaged_over_directions_N_per_m": 1.3, "outer_atoms_move_out_from_slab_middle_A": {"Ag": -0.39, "Sb": 0.02}}, "structure": {"origin_choice": 2, "cell": {"a": 4.873, "b": 5.999, "c": 5.326}, "sites": [["Ag", "2a", 0.25, 0.25, 0.1734], ["Ag", "4e", 0.25, 0.0016, 0.6537], ["Sb", "2b", 0.25, 0.75, 0.1713]], "relaxed_in": "r²SCAN", "starting_structure": "a measured one from the Crystallography Open Database", "slab": {"atoms": 48, "thickness_A": 18.0, "surface_cell": {"a": 4.87, "b": 10.65, "gamma": 90.0}}}, "ground_state": {"method": "r²SCAN", "program": "dft", "energy_above_hull_meV_per_atom": 44, "magnetic_order": "none"}, "notes_on_the_results": {"notes": ["Another cut of this face gives 0.62 J/m², as the mean of its two sides."]}, "run_times": {"this_property": ["The learned potential PET-OMat, first guess at the structure, which DFT may not use (8 atoms): 8 s on 4 vCPUs (Intel Xeon).", "The learned potential PET-OMat, screening and relaxations of candidate slabs, 3 runs (at most 112 atoms): from 26 s (1 face) to 2.9 min (12 faces) on 16 vCPUs (AMD EPYC), summing to 4.8 min.", "r²SCAN relaxation in a fixed cell, 4 runs (cell with vacuum): from 27 s (24 atoms, 56 k-points, 4 steps) to 2.3 min (48 atoms, 32 k-points, 5 steps) on 16 vCPUs (AMD EPYC), summing to 4.1 min.", "r²SCAN single point, 8 runs: from 13 s (8 atoms, 1,452 k-points) to 2.3 min (48 atoms, 72 k-points, cell with vacuum) on 16 vCPUs (AMD EPYC), summing to 5.7 min.", "Together these used 3.9 vCPU-hours.", "These runs were for 4 cuts of its faces together."]}}